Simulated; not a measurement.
{"formula": "NbMn2", "space_group": "P6_3/mmc", "property": "phonon-limited electrical resistivity", "method": {"name": "An attempt at harmonic phonons and their coupling to each spin's electrons by linear response in PBEsol, without spin–orbit coupling", "program": "dft", "known_error": "It leaves out magnons and disorder of the spins, and in our tests it gave 0.24 to 0.79 times the measured resistivities of seven magnets that are ordered at 300 K, and Fe's current a polarisation of 21%, against 77% measured in a film (arXiv:2412.20531)."}, "notes": ["It's in PBEsol since we don't run r²SCAN's linear response on magnets.", "The remaining notes are on the crystal's structure and ground state.", "A non-collinear magnetic order, of which none was calculated, may be lower.", "r²SCAN can give a metal moments that are too large, or that the real one lacks, and can choose the wrong order."], "caution": "Some of these results are doubtful; see the notes after them.", "structure": {"cell": {"a": 5.028, "c": 8.046}, "sites": [["Nb", "4f", "1/3", "2/3", 0.069], ["Mn", "2a", 0, 0, 0], ["Mn", "6h", 0.8282, 0.6564, 0.25]], "relaxed_in": "r²SCAN", "starting_structure": "a calculated one from the Materials Project"}, "values": {"resistivity_300K_microohm_cm": null}, "ground_state": {"method": "r²SCAN", "program": "dft", "energy_above_hull_meV_per_atom": 0, "magnetic_order": "antiferromagnetic"}, "notes_on_the_results": {"notes": ["No value is given. PBEsol loses or turns 98% of its moments, so the response would be of another state than the ground state's. Either state may be the real one.", "Its moments change by 100% with the smearing and k-points of the linear response, so they are too fragile for it.", "The run wasn't on the structure given, but on the one to which it relaxes again in PBEsol.", "The remaining notes are on the crystal's structure and ground state.", "In its magnetic order, a distortion strains the crystal by up to 1.3% and shifts atoms by up to 0.08 Å, which is averaged out in the structure that is given."]}, "run_times": {"this_property": ["PBEsol single point (24 atoms, 24 k-points, spin-polarised): 27 s on 4 vCPUs (Intel Xeon).", "PBEsol single point (24 atoms, 300 k-points, spin-polarised): 41 s on 16 vCPUs (Intel Xeon).", "PBEsol relaxation, 2 runs (24 atoms, spin-polarised): 67 s (120 k-points, 9 steps) and 81 s (128 k-points, 4 steps) on 16 vCPUs (Intel Xeon).", "PBEsol DFPT electron–phonon coupling with its ground state and Boltzmann resistivity, out of memory (24 atoms, 108 k-points, 4-point q-mesh, spin-polarised): 9.1 h on 60 vCPUs (AMD EPYC).", "Together these used 549 vCPU-hours."]}}